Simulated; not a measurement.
{"formula": "TaPtTe5", "space_group": "Cmcm", "property": "one free layer's structure and bands, and the energy to peel it off the crystal", "method": {"name": "r²SCAN+rVV10", "program": "dft", "known_error": "In our tests its exfoliation energies lay within the wide scatter of measurements for three crystals and 35% under the one measurement for a fourth, and of gapless layers only graphene has been compared, whose work function it put 0.3 eV too low."}, "notes": ["The layer's values leave out spin–orbit coupling.", "The shortest contact between the crystal's layers is Te–Te.", "The layer was relaxed with about 14 Å of vacuum between its images, keeping its symmetry, and wasn't tested for distortions or unstable vibrations. Its cell is converged to about 0.3% by its stress, with any steps made between relaxations in fixed cells.", "The space group and the ground state are the bulk crystal's, as are the sizes of the errors in the later notes, though their warnings about the method hold for the layer too."], "values": {"exfoliation_energy_meV_per_Å2": 20.8, "exfoliation_energy_meV_per_atom": 86, "layer_band_gap_eV": 0.0, "layer_states_at_fermi_level_per_eV_per_atom": 0.15, "layer_work_function_eV": 4.88, "layer_magnetic_order": "none", "layer_thickness_between_outermost_nuclei_Å": 4.4, "layer_strain_when_freed_percent": {"least": -0.4, "greatest": 0.2}, "layer_spacing_in_the_crystal_Å": 6.8, "shortest_contact_between_layers_Å": 4.01}, "structure": {"free_layer": {"layer_group_in_its_standard_setting": "pmma", "cell": {"a": 3.755, "b": 15.436, "gamma": 90.0}, "columns": ["element", "x", "y", "height_Å"], "atoms": [["Pt", 0.0, 0.0, 0.0], ["Pt", 0.0, 0.5, 0.0], ["Ta", 0.5, 0.25, -0.057], ["Ta", 0.5, 0.75, 0.057], ["Te", 0.0, 0.25, -2.201], ["Te", 0.5, 0.0825, -1.444], ["Te", 0.5, 0.4175, -1.444], ["Te", 0.0, 0.6468, -1.422], ["Te", 0.0, 0.8532, -1.422], ["Te", 0.0, 0.1468, 1.422], ["Te", 0.0, 0.3532, 1.422], ["Te", 0.5, 0.5825, 1.444], ["Te", 0.5, 0.9175, 1.444], ["Te", 0.0, 0.75, 2.201]], "relaxed_in": "r²SCAN+rVV10"}, "bulk_crystal": {"cell": {"a": 3.746, "b": 13.607, "c": 15.502}, "sites": [["Pt", "4a", 0, 0, 0], ["Ta", "4c", 0, 0.4898, 0.25], ["Te", "4c", 0, 0.8334, 0.25], ["Te", "8f", 0, 0.0999, 0.1483], ["Te", "8f", 0, 0.3918, 0.0806]], "relaxed_in": "r²SCAN+rVV10", "starting_structure": "a calculated one from the Materials Project"}}, "ground_state": {"method": "r²SCAN+rVV10", "program": "dft", "energy_above_hull_meV_per_atom": 0, "magnetic_order": "none"}, "run_times": {"this_property": ["r²SCAN+rVV10 single point, 10 runs (14 atoms): from 16 s (60 k-points, cell with vacuum) to 72 s (600 k-points) on 16 vCPUs (AMD EPYC), summing to 7.6 min.", "r²SCAN+rVV10 relaxation in a fixed cell, 4 runs (14 atoms, 60 k-points, cell with vacuum): from 25 s (4 steps) to 38 s (6 steps) on 16 vCPUs (AMD EPYC), summing to 2.1 min.", "r²SCAN+rVV10 single point with band energies (14 atoms, 60 k-points, bands at 74 k-points, cell with vacuum): 33 s on 16 vCPUs (AMD EPYC).", "Together these used 2.7 vCPU-hours."]}}